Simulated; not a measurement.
{"formula": "Ba2Bi2O5", "space_group": "P2_1/c", "property": "point defect", "of": {"defect": "interstitial O"}, "method": {"name": "HSE06 supercell at one k-point, with the atoms relaxed from where r²SCAN left them after a search in PBEsol, and corrected for its size, with r²SCAN's changes of energy in a larger supercell of 108 atoms", "program": "VASP 6.6.1, with our DFT code for the band gap and the permittivities, and pydefect 0.10.1 for the correction", "known_error": "This sort of defect wasn't checked systematically, but donors' levels deeper than 0.1 eV were 0.3 eV from measured ones on average, and anion vacancies' 0.5 eV; those tests had no larger supercell and no relaxation in the hybrid."}, "notes": ["Charges from +2 to −2 were calculated, in a supercell of 54 atoms whose images lie 9.7 Å apart. There, at one mean-value k-point, away from Γ, VASP relaxed 48 defect structures with PBEsol, and then, with r²SCAN, the best at each charge that the defect held. A relaxation stops, often at its first step in the second functional, once it is predicted to gain under 4 meV more in the first or 8 meV in the second, and that gain is counted. One that runs out of steps may have up to 50 meV left. The size correction (after Kumagai and Oba) uses a static permittivity of 16 to 69 by axis.", "Each charge's spin was chosen in PBEsol, at a k-point that splits degenerate levels, so a higher one may be the true one. Only its likeliest places were calculated, so a lower one may have been missed. Only the nearest neighbours are listed, so longer bonds may be left out.", "In such a compound of Bi, HSE06's gap may be too wide as well as too narrow, and the levels' depths err with it.", "The remaining notes are on the crystal's structure and ground state.", "With spin–orbit coupling a gap in r²SCAN is usually too narrow, so it needn't be nearer the real one than the gap without."], "caution": "Some of these results are doubtful; see the notes after them.", "values": {"host_band_gap_eV": 3.01, "stable_charges": null, "transition_levels": [{"charges": "+2/0", "above_valence_band_eV": null, "below_conduction_band_eV": null}, {"charges": "0/-2", "above_valence_band_eV": null, "below_conduction_band_eV": null}]}, "structure": {"cell": {"a": 7.415, "b": 7.543, "c": 6.167, "beta": 100.4}, "sites": [["Ba", "4e", 0.3664, 0.0759, 0.2243], ["Bi", "4e", 0.1293, 0.6199, 0.2298], ["O", "2a", 0, 0, 0], ["O", "4e", 0.3089, 0.7313, 0.961], ["O", "4e", 0.3138, 0.0874, 0.7567]], "relaxed_in": "r²SCAN", "starting_structure": "a calculated one from the Materials Project"}, "ground_state": {"method": "r²SCAN", "program": "our DFT code", "energy_above_hull_meV_per_atom": 0, "magnetic_order": "none"}, "notes_on_the_results": {"notes": ["VASP then relaxed the perfect cell and five of the defect's structures in HSE06, on the same lattice. The perfect cell's atoms moved by up to 0.03 Å, which gained 0.07 eV, and the defect's structures were given the same moves beforehand. The valence-band top is the perfect cell's highest level, moved by r²SCAN's step from its k-point to the true top. The gap of 3.01 eV is HSE06's by our DFT code on r²SCAN's structure, plus the 0.07 eV by which relaxing widened it at the cell's k-point. These values leave out spin–orbit coupling, which narrows the ground state's gap by 0.12 eV.", "The study in r²SCAN has these doubts. At a charge of +2, but for the move of the valence-band top to HSE06's, holes are bound hardly more deeply than in the perfect crystal, if at all, and may lie on the host. So that charge isn't counted. Whether a charge more positive than 0 is stable isn't known, since that turns on an energy that this method can't give. The hybrid started only from its structures, so a level beside a charge of +2 isn't settled here either.", "With r²SCAN, VASP also relaxed the states that are stable or nearly so in a larger supercell, of 108 atoms whose images lie 12.9 Å apart, and corrected them likewise. That changed their energies by +0.15 eV at +2, +0.08 eV at +1, +0.07 eV at 0 and +0.09 eV at −2. HSE06 wasn't run in that cell, and its energies at those charges are given the same changes.", "As the Fermi level rises through the gap, the defect's charge seems to go from +2 to 0, then −2. (+2/0) isn't settled, and came out 0.71 eV above the valence-band top and 2.30 eV below the conduction-band bottom. It takes more than one electron at once (negative U), and there the charge +1 lies 0.29 eV higher. (0/−2) isn't settled: at a charge of −1, the search for a trapped hole found only one that has at most a quarter of its orbital on any one atom, and whose depth this method can't give. Such a carrier can still be a small polaron that one atom shares with its neighbours. By r²SCAN or r²SCAN+rVV10, with the self-interaction taken out, most that we examined had over two thirds of their orbital on seven atoms. Whatever that state's energy, the charges 0 and −2 cross 1.42 eV above the valence-band top and 1.59 eV below the conduction-band bottom. The charge of 0 may not be stable at all, since the state at a charge of −1 may lie lower.", "Counting from the valence-band top, the study from r²SCAN's energies, in HSE06's gap of 2.94 eV on r²SCAN's structure, has (+2/0) at 0.76 eV; (0/−2) unsettled at 1.42 eV. Not all of that study's levels are settled.", "At a charge of −2, it has 3 Bi at 2.17 to 2.45 Å, 1 O at 2.64 Å and 1 Ba at 2.68 Å. At a charge of 0, it has 2 Bi at 2.00 to 2.47 Å and 1 Ba at 2.84 Å. At a charge of +2, it has 2 Bi at 2.03 to 2.21 Å, and one O atom has moved 1.4 Å towards it.", "The defect's own relaxation in HSE06 gained 0.05 eV at +2, 0.06 eV at +1, 0.05 eV at 0 and 0.06 eV at −2.", "The following capture's numbers are only for information, and aren't settled, since one of its two states isn't counted as stable. At a charge of +2 the defect can capture an electron from the conduction-band bottom, which frees 2.01 eV. The atoms then move, by 8.9 amu^½ Å in mass-weighted distance, and give 1.25 eV to phonons, so the emission peaks at 0.76 eV. Of that relaxation, 0.26 eV is the correction for the cell's size, mostly for the ions' polarisation beyond it. The motion and its forces are only those within the cell. By the forces that set off that motion, the phonons' mean energy is 47 meV, and so the Huang–Rhys factor is 27. That makes the band 0.57 eV wide at half its height in the cold, and 0.67 eV at 300 K. The two states' parabolas cross 0.12 eV up, which is the classical barrier to capture without light. Any error in HSE06's gap passes into these energies. This capture is at the level (+2/+1), 0.99 eV above the valence-band top and 2.01 eV below the conduction-band bottom. That isn't among the levels above, since the state at a charge of +1 misses being stable by 0.29 eV where it comes nearest. In that state, with one unpaired electron and 51% of the atoms' spin on two O, it has 2 Bi at 2.01 to 2.36 Å and 1 Ba at 2.87 Å.", "At a charge of +2 at least one starting structure didn't settle, or rearranged the whole cell, and is left out.", "These further numbers aren't settled. A state at a charge of −1 isn't counted, since a carrier is held only weakly or loosely, and a distortion that wasn't calculated might trap it. If it is counted, then by HSE06's own states, at +2, +1, 0, −1 and −2, the metastable (−1/−2) lies 1.35 eV above the valence-band top, and the uncounted state at a charge of −1 misses being stable by 0.07 eV.", "The remaining notes are on the crystal's structure and ground state.", "Learned potentials relaxed some other structures of this formula and put them higher, and DFT didn't calculate them, so one may still be lower.", "Without spin–orbit coupling, a wide gap in r²SCAN of an oxide of Bi is typically within about 10% of the measured edge of absorption."]}, "run_times": {"this_property": ["Our DFT code, r²SCAN single point (18 atoms, 36 k-points): 12 s on 4 vCPUs (AMD EPYC).", "Our DFT code, HSE06 single point with band energies (18 atoms, 36 k-points, bands at 6 k-points): 2.6 min on 16 vCPUs (AMD EPYC).", "Our DFT code, r²SCAN single point with band energies (18 atoms, 60 k-points, bands at 4 k-points): 21 s on 4 vCPUs (AMD EPYC).", "Our DFT code, r²SCAN DFPT Γ-point phonons, permittivity and Born charges with their ground state (18 atoms, 48 k-points, further k-points of its own for the field's response): 74 s on 16 vCPUs (AMD EPYC).", "Our DFT code, r²SCAN DFPT Γ-point phonons with their ground state (18 atoms, 160 k-points): 1.9 min on 16 vCPUs (AMD EPYC).", "pydefect, finite-size charge corrections, 55 runs: 2 to 7 s each on 4 vCPUs, summing to 2.7 min.", "Its runs, timed or not, include those on the perfect crystal, and the semilocal search for the defect's structures."]}}